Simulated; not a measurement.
{"material": "amorphous B₂Si₂O₇ on GaN", "family": "amorphous insulators on GaN and silicon carbide", "design": {"channel": "GaN", "host": "B", "guest": "Si", "share": 0.5, "nitrogen": 0}, "what": "one periodic stack of amorphous B₂Si₂O₇ and GaN(0001), with two interfaces", "formula": "Ga120B24H18N120O93Si24", "method": "Quenched from the melt with the learned potential PET-MAD, and partly relaxed in r²SCAN with the channel's inner planes held. The barriers use this stack's line-up, HSE06 edges for the channel, and dielectric-dependent PBE0 edges for the vibrating glass. The channel is two mirrored halves, whose backs are capped with hydrogen and face each other across a gap.", "check_against_measurements": {"summary": "Barriers for holes were compared with 18 photoemission values from three groups, mostly of simple oxides on GaN. A change of insulator within one group's values was 0.63 eV off, against 1.03 eV for predicting no change, but among the metal oxides alone it was hardly better than predicting no change. Barriers for electrons failed the same check (1.6 eV off, no better than no change), and oxynitrides, the interface's own dipole and the other properties are unchecked.", "properties": {"barrier for holes": {"bar": "missed, with an error in a change of 0.63 eV, where 0.5 was allowed and predicting no change gives 1.03", "least_change_taken_as_resolved": "0.65 eV"}}, "failed": {"barrier for electrons": "an error in a change of 1.63 eV, against a bar of 0.50 and 1.60 for predicting no change"}}, "known_limit": "Against 12 measured cases on GaN and SiC, ten of this method's conduction edges were within about 0.8 eV, as often high as low. MgO's was about 3 eV too low, and that of an oxide of Al and Ti 1.5 eV too high. So a change in the barrier for electrons between insulators was no better than predicting none.", "caveats": ["By our own rule, a cell is partly crystallised if its cations' strongest Bragg peak is over half a perfect crystal's. Glassy ones have 0.15 to 0.4 of it, and some lie between.", "The hybrid's gaps of these glasses can miss those of real films by about 2 eV either way. Silica's is 9.9 eV against a measured 8.9 (Afanas'ev and Stesmans, 2000), and MgO's barriers on GaN are 2.3 eV for holes and 0.1 for electrons, against a measured 1.2 and 2.8 (Supardan and colleagues, 2019)."], "against_photoemission": "This very pair wasn't compared. In the check's SiO₂ on GaN, the barrier for holes is within 0.1 eV of the median of 2 series of measurements (whose values span 1.2 eV). This design may miss by another amount.", "quench_ps": 13.8, "partly_crystallised": false, "strongest_bragg_peak_of_the_cations": 0.191, "barriers_ev": {"electrons": 3.92, "holes": 3.353}, "r2scan_gap_at_one_k_point_ev": 2.021, "largest_force_left_ev_angstrom": 0.085, "structure_from_learned_potential": {"lattice_angstrom": [[9.567, 5.524, 0.0], [-9.567, 5.524, 0.0], [0.0, 0.0, 48.882]], "sites_fractional": [["Ga", 0.9964, 0.4997, 0.5751], ["Ga", 0.1673, 0.8361, 0.5732], ["Ga", 0.998, 0.9951, 0.5714], ["Ga", 0.1676, 0.3355, 0.5749], ["Ga", 0.3274, 0.6596, 0.5728], ["Ga", 0.3336, 0.1651, 0.5704], ["Ga", 0.4933, 0.4923, 0.5731], ["Ga", 0.6624, 0.8261, 0.5737], ["Ga", 0.5041, 0.9955, 0.5757], ["Ga", 0.6627, 0.3312, 0.5761], ["Ga", 0.8277, 0.6684, 0.5735], ["Ga", 0.8389, 0.1649, 0.5759], ["N", 0.1622, 0.6673, 0.5611], ["N", 0.3401, 0.9995, 0.5608], ["N", 0.1656, 0.1648, 0.5597], ["N", 0.3302, 0.4944, 0.5597], ["N", 0.4967, 0.827, 0.5609], ["N", 0.4994, 0.3296, 0.5594], ["N", 0.6576, 0.6601, 0.5601], ["N", 0.8287, 0.9927, 0.5607], ["N", 0.6712, 0.166, 0.5632], ["N", 0.8271, 0.4998, 0.5618], ["N", 0.9983, 0.8299, 0.5598], ["N", 0.9995, 0.3345, 0.5613], ["Ga", 0.1654, 0.6662, 0.5211], ["Ga", 0.335, 0.9996, 0.5208], ["Ga", 0.1667, 0.1675, 0.5203], ["Ga", 0.3328, 0.4986, 0.5205], ["Ga", 0.4996, 0.8325, 0.521], ["Ga", 0.5009, 0.3335, 0.5203], ["Ga", 0.6652, 0.6658, 0.5207], ["Ga", 0.8322, 0.9992, 0.5209], ["Ga", 0.6677, 0.167, 0.5223], ["Ga", 0.8321, 0.4996, 0.5217], ["Ga", 0.9997, 0.8326, 0.5204], ["Ga", 0.0, 0.3336, 0.5216], ["N", 0.0, 0.5, 0.5078], ["N", 0.1667, 0.8333, 0.5078], ["N", 0.0, 0.0, 0.5078], ["N", 0.1667, 0.3333, 0.5078], ["N", 0.3333, 0.6667, 0.5078], ["N", 0.3333, 0.1667, 0.5078], ["N", 0.5, 0.5, 0.5078], ["N", 0.6667, 0.8333, 0.5078], ["N", 0.5, 0.0, 0.5078], ["N", 0.6667, 0.3333, 0.5078], ["N", 0.8333, 0.6667, 0.5078], ["N", 0.8333, 0.1667, 0.5078], ["Ga", 0.0, 0.5, 0.4677], ["Ga", 0.1667, 0.8333, 0.4677], ["Ga", 0.0, 0.0, 0.4677], ["Ga", 0.1667, 0.3333, 0.4677], ["Ga", 0.3333, 0.6667, 0.4677], ["Ga", 0.3333, 0.1667, 0.4677], ["Ga", 0.5, 0.5, 0.4677], ["Ga", 0.6667, 0.8333, 0.4677], ["Ga", 0.5, 0.0, 0.4677], ["Ga", 0.6667, 0.3333, 0.4677], ["Ga", 0.8333, 0.6667, 0.4677], ["Ga", 0.8333, 0.1667, 0.4677], ["N", 0.1667, 0.6667, 0.4546], ["N", 0.3333, 1.0, 0.4546], ["N", 0.1667, 0.1667, 0.4546], ["N", 0.3333, 0.5, 0.4546], ["N", 0.5, 0.8333, 0.4546], ["N", 0.5, 0.3333, 0.4546], ["N", 0.6667, 0.6667, 0.4546], ["N", 0.8333, 1.0, 0.4546], ["N", 0.6667, 0.1667, 0.4546], ["N", 0.8333, 0.5, 0.4546], ["N", 0.0, 0.8333, 0.4546], ["N", 1.0, 0.3333, 0.4546], ["Ga", 0.1667, 0.6667, 0.4146], ["Ga", 0.3333, 1.0, 0.4146], ["Ga", 0.1667, 0.1667, 0.4146], ["Ga", 0.3333, 0.5, 0.4146], ["Ga", 0.5, 0.8333, 0.4146], ["Ga", 0.5, 0.3333, 0.4146], ["Ga", 0.6667, 0.6667, 0.4146], ["Ga", 0.8333, 1.0, 0.4146], ["Ga", 0.6667, 0.1667, 0.4146], ["Ga", 0.8333, 0.5, 0.4146], ["Ga", 0.0, 0.8333, 0.4146], ["Ga", 1.0, 0.3333, 0.4146], ["N", 0.0, 0.5, 0.4015], ["N", 0.1667, 0.8333, 0.4015], ["N", 0.0, 0.0, 0.4015], ["N", 0.1667, 0.3333, 0.4015], ["N", 0.3333, 0.6667, 0.4015], ["N", 0.3333, 0.1667, 0.4015], ["N", 0.5, 0.5, 0.4015], ["N", 0.6667, 0.8333, 0.4015], ["N", 0.5, 0.0, 0.4015], ["N", 0.6667, 0.3333, 0.4015], ["N", 0.8333, 0.6667, 0.4015], ["N", 0.8333, 0.1667, 0.4015], ["Ga", 0.0, 0.5, 0.3615], ["Ga", 0.1667, 0.8333, 0.3615], ["Ga", 0.0, 0.0, 0.3615], ["Ga", 0.1667, 0.3333, 0.3615], ["Ga", 0.3333, 0.6667, 0.3615], ["Ga", 0.3333, 0.1667, 0.3615], ["Ga", 0.5, 0.5, 0.3615], ["Ga", 0.6667, 0.8333, 0.3615], ["Ga", 0.5, 0.0, 0.3615], ["Ga", 0.6667, 0.3333, 0.3615], ["Ga", 0.8333, 0.6667, 0.3615], ["Ga", 0.8333, 0.1667, 0.3615], ["N", 0.1667, 0.6667, 0.3484], ["N", 0.3333, 1.0, 0.3484], ["N", 0.1667, 0.1667, 0.3484], ["N", 0.3333, 0.5, 0.3484], ["N", 0.5, 0.8333, 0.3484], ["N", 0.5, 0.3333, 0.3484], ["N", 0.6667, 0.6667, 0.3484], ["N", 0.8333, 1.0, 0.3484], ["N", 0.6667, 0.1667, 0.3484], ["N", 0.8333, 0.5, 0.3484], ["N", 0.0, 0.8333, 0.3484], ["N", 1.0, 0.3333, 0.3484], ["H", 0.3333, 1.0, 0.3275], ["H", 0.1667, 0.1667, 0.3275], ["H", 0.3333, 0.5, 0.3275], ["H", 0.5, 0.8333, 0.3275], ["H", 0.6667, 0.6667, 0.3275], ["H", 0.6667, 0.1667, 0.3275], ["H", 0.8333, 0.5, 0.3275], ["H", 0.0, 0.8333, 0.3275], ["H", 1.0, 0.3333, 0.3275], ["Ga", 0.0031, 0.5008, 0.9995], ["Ga", 0.1628, 0.8319, 0.9998], ["Ga", 0.9982, 0.0006, 0.9991], ["Ga", 0.1693, 0.3386, 0.0007], ["Ga", 0.3384, 0.671, 0.9994], ["Ga", 0.3377, 0.1714, 0.9992], ["Ga", 0.5027, 0.5152, 0.9977], ["Ga", 0.6768, 0.8391, 0.9997], ["Ga", 0.4988, 0.9975, 0.0069], ["Ga", 0.6645, 0.3392, 0.0032], ["Ga", 0.835, 0.67, 0.0025], ["Ga", 0.8295, 0.1676, 0.0001], ["N", 0.1682, 0.666, 0.0125], ["N", 0.331, 0.9993, 0.0128], ["N", 0.1693, 0.1684, 0.0114], ["N", 0.3355, 0.5051, 0.0137], ["N", 0.5083, 0.8369, 0.0143], ["N", 0.4984, 0.3431, 0.0126], ["N", 0.6693, 0.6703, 0.014], ["N", 0.8374, 0.0089, 0.0138], ["N", 0.6628, 0.1688, 0.0143], ["N", 0.8368, 0.4989, 0.0138], ["N", 0.0022, 0.838, 0.0144], ["N", 0.9966, 0.3337, 0.0128], ["Ga", 0.1671, 0.6662, 0.0527], ["Ga", 0.3312, 0.9997, 0.0536], ["Ga", 0.1664, 0.1664, 0.0523], ["Ga", 0.3345, 0.501, 0.0529], ["Ga", 0.5014, 0.8319, 0.054], ["Ga", 0.4989, 0.3356, 0.0528], ["Ga", 0.6662, 0.6665, 0.0532], ["Ga", 0.834, 0.0008, 0.0531], ["Ga", 0.6679, 0.1677, 0.0543], ["Ga", 0.8349, 0.5004, 0.0536], ["Ga", 0.0003, 0.8344, 0.0534], ["Ga", 0.9995, 0.3336, 0.0529], ["N", 0.0, 0.5, 0.0662], ["N", 0.1667, 0.8333, 0.0662], ["N", 0.0, 0.0, 0.0662], ["N", 0.1667, 0.3333, 0.0662], ["N", 0.3333, 0.6667, 0.0662], ["N", 0.3333, 0.1667, 0.0662], ["N", 0.5, 0.5, 0.0662], ["N", 0.6667, 0.8333, 0.0662], ["N", 0.5, 0.0, 0.0662], ["N", 0.6667, 0.3333, 0.0662], ["N", 0.8333, 0.6667, 0.0662], ["N", 0.8333, 0.1667, 0.0662], ["Ga", 0.0, 0.5, 0.1063], ["Ga", 0.1667, 0.8333, 0.1063], ["Ga", 0.0, 0.0, 0.1063], ["Ga", 0.1667, 0.3333, 0.1063], ["Ga", 0.3333, 0.6667, 0.1063], ["Ga", 0.3333, 0.1667, 0.1063], ["Ga", 0.5, 0.5, 0.1063], ["Ga", 0.6667, 0.8333, 0.1063], ["Ga", 0.5, 0.0, 0.1063], ["Ga", 0.6667, 0.3333, 0.1063], ["Ga", 0.8333, 0.6667, 0.1063], ["Ga", 0.8333, 0.1667, 0.1063], ["N", 0.1667, 0.6667, 0.1194], ["N", 0.3333, 1.0, 0.1194], ["N", 0.1667, 0.1667, 0.1194], ["N", 0.3333, 0.5, 0.1194], ["N", 0.5, 0.8333, 0.1194], ["N", 0.5, 0.3333, 0.1194], ["N", 0.6667, 0.6667, 0.1194], ["N", 0.8333, 1.0, 0.1194], ["N", 0.6667, 0.1667, 0.1194], ["N", 0.8333, 0.5, 0.1194], ["N", 0.0, 0.8333, 0.1194], ["N", 1.0, 0.3333, 0.1194], ["Ga", 0.1667, 0.6667, 0.1594], ["Ga", 0.3333, 1.0, 0.1594], ["Ga", 0.1667, 0.1667, 0.1594], ["Ga", 0.3333, 0.5, 0.1594], ["Ga", 0.5, 0.8333, 0.1594], ["Ga", 0.5, 0.3333, 0.1594], ["Ga", 0.6667, 0.6667, 0.1594], ["Ga", 0.8333, 1.0, 0.1594], ["Ga", 0.6667, 0.1667, 0.1594], ["Ga", 0.8333, 0.5, 0.1594], ["Ga", 0.0, 0.8333, 0.1594], ["Ga", 1.0, 0.3333, 0.1594], ["N", 0.0, 0.5, 0.1725], ["N", 0.1667, 0.8333, 0.1725], ["N", 0.0, 0.0, 0.1725], ["N", 0.1667, 0.3333, 0.1725], ["N", 0.3333, 0.6667, 0.1725], ["N", 0.3333, 0.1667, 0.1725], ["N", 0.5, 0.5, 0.1725], ["N", 0.6667, 0.8333, 0.1725], ["N", 0.5, 0.0, 0.1725], ["N", 0.6667, 0.3333, 0.1725], ["N", 0.8333, 0.6667, 0.1725], ["N", 0.8333, 0.1667, 0.1725], ["Ga", 0.0, 0.5, 0.2125], ["Ga", 0.1667, 0.8333, 0.2125], ["Ga", 0.0, 0.0, 0.2125], ["Ga", 0.1667, 0.3333, 0.2125], ["Ga", 0.3333, 0.6667, 0.2125], ["Ga", 0.3333, 0.1667, 0.2125], ["Ga", 0.5, 0.5, 0.2125], ["Ga", 0.6667, 0.8333, 0.2125], ["Ga", 0.5, 0.0, 0.2125], ["Ga", 0.6667, 0.3333, 0.2125], ["Ga", 0.8333, 0.6667, 0.2125], ["Ga", 0.8333, 0.1667, 0.2125], ["N", 0.1667, 0.6667, 0.2256], ["N", 0.3333, 1.0, 0.2256], ["N", 0.1667, 0.1667, 0.2256], ["N", 0.3333, 0.5, 0.2256], ["N", 0.5, 0.8333, 0.2256], ["N", 0.5, 0.3333, 0.2256], ["N", 0.6667, 0.6667, 0.2256], ["N", 0.8333, 1.0, 0.2256], ["N", 0.6667, 0.1667, 0.2256], ["N", 0.8333, 0.5, 0.2256], ["N", 0.0, 0.8333, 0.2256], ["N", 1.0, 0.3333, 0.2256], ["H", 0.3333, 1.0, 0.2465], ["H", 0.1667, 0.1667, 0.2465], ["H", 0.3333, 0.5, 0.2465], ["H", 0.5, 0.8333, 0.2465], ["H", 0.6667, 0.6667, 0.2465], ["H", 0.6667, 0.1667, 0.2465], ["H", 0.8333, 0.5, 0.2465], ["H", 0.0, 0.8333, 0.2465], ["H", 1.0, 0.3333, 0.2465], ["O", 0.6177, 0.1153, 0.7943], ["O", 0.8397, 0.825, 0.9259], ["O", 0.7283, 0.9611, 0.8837], ["O", 0.7242, 0.8522, 0.9641], ["B", 0.0329, 0.9826, 0.6658], ["O", 0.6828, 0.1817, 0.6655], ["O", 0.2604, 0.1643, 0.8767], ["B", 0.7685, 0.3165, 0.6738], ["O", 0.7793, 0.7364, 0.8418], ["O", 0.3936, 0.9257, 0.7874], ["O", 0.3258, 0.5453, 0.926], ["O", 0.7913, 0.176, 0.9635], ["B", 0.9619, 0.427, 0.9334], ["O", 0.1996, 0.7236, 0.7045], ["O", 0.3433, 0.3615, 0.6926], ["B", 0.0173, 0.1606, 0.6136], ["B", 0.2897, 0.0918, 0.7128], ["O", 0.8326, 0.1252, 0.6884], ["Si", 0.1528, 0.1437, 0.9027], ["O", 0.2701, 0.4743, 0.6544], ["Si", 0.953, 0.2192, 0.7689], ["B", 0.4744, 0.348, 0.7844], ["B", 0.2693, 0.0546, 0.8888], ["O", 0.1603, 0.0112, 0.6543], ["O", 0.3662, 0.347, 0.7712], ["Si", 0.2309, 0.4113, 0.6849], ["Si", 0.7149, 0.2365, 0.9453], ["O", 0.8929, 0.3127, 0.7568], ["Si", 0.645, 0.4398, 0.8263], ["Si", 0.5745, 0.8236, 0.8901], ["O", 0.6056, 0.3078, 0.6121], ["B", 0.7017, 0.9427, 0.7538], ["Si", 0.1925, 0.4006, 0.9339], ["O", 0.7247, 0.3666, 0.695], ["O", 0.6014, 0.4827, 0.8545], ["O", 0.5099, 0.5694, 0.9621], ["O", 0.552, 0.1339, 0.9349], ["O", 0.1328, 0.7967, 0.9636], ["O", 0.4735, 0.4534, 0.6098], ["Si", 0.9769, 0.5327, 0.6418], ["B", 0.7308, 0.09, 0.6695], ["Si", 0.9364, 0.8588, 0.8368], ["O", 0.8423, 0.5062, 0.7333], ["B", 0.3959, 0.2868, 0.6804], ["Si", 0.9499, 0.4786, 0.7507], ["B", 0.2502, 0.8448, 0.7184], ["O", 0.146, 0.3341, 0.8339], ["O", 0.9986, 0.083, 0.6638], ["O", 0.8485, 0.6479, 0.9665], ["O", 0.4224, 0.75, 0.6477], ["B", 0.7251, 0.743, 0.6246], ["O", 0.9823, 0.064, 0.712], ["B", 0.9701, 0.1439, 0.6877], ["Si", 0.2782, 0.6084, 0.6392], ["O", 0.8238, 0.3556, 0.9252], ["B", 0.1262, 0.7748, 0.8475], ["O", 0.2595, 0.5437, 0.7044], ["O", 0.8147, 0.7376, 0.607], ["O", 0.9651, 0.8928, 0.752], ["O", 0.7714, 0.653, 0.8917], ["O", 0.2066, 0.2689, 0.9242], ["O", 0.0836, 0.6876, 0.8254], ["O", 0.5541, 0.7767, 0.9217], ["O", 0.0421, 0.0381, 0.6103], ["B", 0.3509, 0.8858, 0.8755], ["Si", 0.9568, 0.5474, 0.8131], ["O", 0.1633, 0.0905, 0.7835], ["O", 0.6684, 0.9629, 0.6567], ["O", 0.2773, 0.5936, 0.6068], ["O", 0.4619, 0.32, 0.6557], ["O", 0.9487, 0.4816, 0.6107], ["Si", 0.0664, 0.9239, 0.7785], ["O", 0.9391, 0.2008, 0.8014], ["B", 0.8572, 0.7273, 0.9128], ["O", 0.4582, 0.8632, 0.881], ["O", 0.9632, 0.4191, 0.8271], ["O", 0.1624, 0.3856, 0.9662], ["Si", 0.4759, 0.3218, 0.6231], ["O", 0.8834, 0.129, 0.6105], ["B", 0.8467, 0.8835, 0.9516], ["O", 0.8101, 0.5342, 0.821], ["O", 0.3016, 0.449, 0.8747], ["O", 0.0579, 0.8467, 0.854], ["Si", 0.4554, 0.659, 0.9443], ["Si", 0.5584, 0.8747, 0.6331], ["B", 0.5339, 0.9892, 0.7825], ["O", 0.3587, 0.0099, 0.8818], ["O", 0.9585, 0.6913, 0.9192], ["O", 0.5249, 0.9623, 0.6116], ["O", 0.845, 0.0544, 0.7581], ["O", 0.9139, 0.6343, 0.6486], ["O", 0.7168, 0.859, 0.7352], ["Si", 0.1796, 0.0242, 0.6219], ["Si", 0.8903, 0.9575, 0.7341], ["O", 0.3283, 0.8613, 0.742], ["Si", 0.8427, 0.6976, 0.6679], ["O", 0.3789, 0.1595, 0.9629], ["O", 0.5686, 0.6974, 0.872], ["O", 0.2361, 0.7847, 0.8618], ["O", 0.1801, 0.0135, 0.9115], ["B", 0.293, 0.8797, 0.7674], ["O", 0.0539, 0.4007, 0.9213], ["O", 0.9364, 0.9971, 0.847], ["O", 0.1416, 0.6159, 0.649], ["O", 0.9755, 0.9736, 0.9625], ["O", 0.9956, 0.5247, 0.9559], ["O", 0.3273, 0.168, 0.6116], ["O", 0.5564, 0.4561, 0.8013], ["O", 0.8965, 0.3999, 0.6623], ["O", 0.3838, 0.1711, 0.6935], ["O", 0.9518, 0.8551, 0.6779], ["O", 0.6358, 0.3073, 0.965], ["B", 0.5733, 0.2084, 0.8008], ["O", 0.2519, 0.1483, 0.7337], ["O", 0.8907, 0.1955, 0.8561], ["O", 0.7873, 0.6072, 0.6961], ["O", 0.1333, 0.2854, 0.6112], ["O", 0.9956, 0.1058, 0.8952], ["O", 0.6113, 0.2774, 0.8251], ["O", 0.0752, 0.2888, 0.6906], ["O", 0.6408, 0.8006, 0.6145], ["B", 0.7864, 0.4938, 0.7074], ["O", 0.1622, 0.8546, 0.7737], ["Si", 0.2241, 0.2134, 0.7604], ["O", 0.1054, 0.2594, 0.7577], ["O", 0.7178, 0.7076, 0.6515], ["B", 0.187, 0.601, 0.7147], ["B", 0.5033, 0.1949, 0.9535], ["Si", 0.6755, 0.6422, 0.8661], ["O", 0.172, 0.8896, 0.6088], ["Si", 0.8815, 0.0591, 0.8711], ["O", 0.498, 0.2357, 0.7817], ["O", 0.9711, 0.5495, 0.7804], ["O", 0.0991, 0.5391, 0.7364], ["O", 0.3944, 0.7309, 0.965], ["B", 0.2304, 0.394, 0.8546], ["O", 0.9664, 0.8602, 0.8045], ["Si", 0.9794, 0.2844, 0.8301], ["O", 0.5885, 0.9231, 0.7671], ["O", 0.229, 0.9497, 0.7105], ["Si", 0.9888, 0.6784, 0.951]]}, "structure_after_r2scan": {"lattice_angstrom": [[9.567, 5.524, 0.0], [-9.567, 5.524, 0.0], [0.0, 0.0, 48.882]], "sites_fractional": [["Ga", 0.9971, 0.5044, 0.5747], ["Ga", 0.167, 0.835, 0.5733], ["Ga", 0.9982, 0.995, 0.5717], ["Ga", 0.1678, 0.3358, 0.5744], ["Ga", 0.3284, 0.6608, 0.5728], ["Ga", 0.3328, 0.1644, 0.5709], ["Ga", 0.4938, 0.4932, 0.5731], ["Ga", 0.6631, 0.8264, 0.5738], ["Ga", 0.5045, 0.995, 0.5755], ["Ga", 0.6604, 0.3299, 0.5754], ["Ga", 0.8288, 0.6667, 0.574], ["Ga", 0.8381, 0.1652, 0.5757], ["N", 0.1649, 0.6688, 0.5606], ["N", 0.3405, 0.9999, 0.561], ["N", 0.1652, 0.1644, 0.5598], ["N", 0.3305, 0.4955, 0.5598], ["N", 0.4983, 0.8275, 0.5608], ["N", 0.4974, 0.3291, 0.5593], ["N", 0.6592, 0.6608, 0.5604], ["N", 0.8298, 0.9938, 0.561], ["N", 0.6705, 0.1658, 0.563], ["N", 0.8253, 0.4978, 0.5615], ["N", 0.9979, 0.8298, 0.5601], ["N", 0.9992, 0.3369, 0.5617], ["Ga", 0.1661, 0.6668, 0.5209], ["Ga", 0.335, 0.9998, 0.5209], ["Ga", 0.1668, 0.1673, 0.5204], ["Ga", 0.3329, 0.4989, 0.5206], ["Ga", 0.4998, 0.8326, 0.521], ["Ga", 0.5004, 0.3334, 0.5203], ["Ga", 0.6655, 0.6659, 0.5208], ["Ga", 0.8323, 0.9992, 0.5209], ["Ga", 0.6675, 0.167, 0.5221], ["Ga", 0.8317, 0.4995, 0.5215], ["Ga", 0.9996, 0.8325, 0.5205], ["Ga", 0.9999, 0.3342, 0.5216], ["N", 0.0, 0.5, 0.5078], ["N", 0.1667, 0.8333, 0.5078], ["N", 0.0, 0.0, 0.5078], ["N", 0.1667, 0.3333, 0.5078], ["N", 0.3333, 0.6667, 0.5078], ["N", 0.3333, 0.1667, 0.5078], ["N", 0.5, 0.5, 0.5078], ["N", 0.6667, 0.8333, 0.5078], ["N", 0.5, 0.0, 0.5078], ["N", 0.6667, 0.3333, 0.5078], ["N", 0.8333, 0.6667, 0.5078], ["N", 0.8333, 0.1667, 0.5078], ["Ga", 0.0, 0.5, 0.4677], ["Ga", 0.1667, 0.8333, 0.4677], ["Ga", 0.0, 0.0, 0.4677], ["Ga", 0.1667, 0.3333, 0.4677], ["Ga", 0.3333, 0.6667, 0.4677], ["Ga", 0.3333, 0.1667, 0.4677], ["Ga", 0.5, 0.5, 0.4677], ["Ga", 0.6667, 0.8333, 0.4677], ["Ga", 0.5, 0.0, 0.4677], ["Ga", 0.6667, 0.3333, 0.4677], ["Ga", 0.8333, 0.6667, 0.4677], ["Ga", 0.8333, 0.1667, 0.4677], ["N", 0.1667, 0.6667, 0.4546], ["N", 0.3333, 1.0, 0.4546], ["N", 0.1667, 0.1667, 0.4546], ["N", 0.3333, 0.5, 0.4546], ["N", 0.5, 0.8333, 0.4546], ["N", 0.5, 0.3333, 0.4546], ["N", 0.6667, 0.6667, 0.4546], ["N", 0.8333, 1.0, 0.4546], ["N", 0.6667, 0.1667, 0.4546], ["N", 0.8333, 0.5, 0.4546], ["N", 0.0, 0.8333, 0.4546], ["N", 1.0, 0.3333, 0.4546], ["Ga", 0.1667, 0.6667, 0.4146], ["Ga", 0.3333, 1.0, 0.4146], ["Ga", 0.1667, 0.1667, 0.4146], ["Ga", 0.3333, 0.5, 0.4146], ["Ga", 0.5, 0.8333, 0.4146], ["Ga", 0.5, 0.3333, 0.4146], ["Ga", 0.6667, 0.6667, 0.4146], ["Ga", 0.8333, 1.0, 0.4146], ["Ga", 0.6667, 0.1667, 0.4146], ["Ga", 0.8333, 0.5, 0.4146], ["Ga", 0.0, 0.8333, 0.4146], ["Ga", 1.0, 0.3333, 0.4146], ["N", 0.0, 0.5, 0.4015], ["N", 0.1667, 0.8333, 0.4015], ["N", 0.0, 0.0, 0.4015], ["N", 0.1667, 0.3333, 0.4015], ["N", 0.3333, 0.6667, 0.4015], ["N", 0.3333, 0.1667, 0.4015], ["N", 0.5, 0.5, 0.4015], ["N", 0.6667, 0.8333, 0.4015], ["N", 0.5, 0.0, 0.4015], ["N", 0.6667, 0.3333, 0.4015], ["N", 0.8333, 0.6667, 0.4015], ["N", 0.8333, 0.1667, 0.4015], ["Ga", 0.0, 0.5, 0.3615], ["Ga", 0.1667, 0.8333, 0.3615], ["Ga", 0.0, 0.0, 0.3615], ["Ga", 0.1667, 0.3333, 0.3615], ["Ga", 0.3333, 0.6667, 0.3615], ["Ga", 0.3333, 0.1667, 0.3615], ["Ga", 0.5, 0.5, 0.3615], ["Ga", 0.6667, 0.8333, 0.3615], ["Ga", 0.5, 0.0, 0.3615], ["Ga", 0.6667, 0.3333, 0.3615], ["Ga", 0.8333, 0.6667, 0.3615], ["Ga", 0.8333, 0.1667, 0.3615], ["N", 0.1667, 0.6667, 0.3484], ["N", 0.3333, 1.0, 0.3484], ["N", 0.1667, 0.1667, 0.3484], ["N", 0.3333, 0.5, 0.3484], ["N", 0.5, 0.8333, 0.3484], ["N", 0.5, 0.3333, 0.3484], ["N", 0.6667, 0.6667, 0.3484], ["N", 0.8333, 1.0, 0.3484], ["N", 0.6667, 0.1667, 0.3484], ["N", 0.8333, 0.5, 0.3484], ["N", 0.0, 0.8333, 0.3484], ["N", 1.0, 0.3333, 0.3484], ["H", 0.3333, 1.0, 0.3275], ["H", 0.1667, 0.1667, 0.3275], ["H", 0.3333, 0.5, 0.3275], ["H", 0.5, 0.8333, 0.3275], ["H", 0.6667, 0.6667, 0.3275], ["H", 0.6667, 0.1667, 0.3275], ["H", 0.8333, 0.5, 0.3275], ["H", 0.0, 0.8333, 0.3275], ["H", 1.0, 0.3333, 0.3275], ["Ga", 0.005, 0.5005, 0.9997], ["Ga", 0.1644, 0.8315, 0.9997], ["Ga", 0.9998, 0.0007, 0.9988], ["Ga", 0.171, 0.3374, 0.0006], ["Ga", 0.34, 0.6696, 0.9988], ["Ga", 0.3394, 0.171, 0.999], ["Ga", 0.5041, 0.5127, 0.9978], ["Ga", 0.6786, 0.8383, 0.9992], ["Ga", 0.5005, 0.9977, 0.0068], ["Ga", 0.6664, 0.339, 0.0033], ["Ga", 0.8365, 0.6692, 0.0021], ["Ga", 0.8312, 0.1676, 0.0], ["N", 0.1707, 0.666, 0.0125], ["N", 0.3325, 0.9993, 0.0127], ["N", 0.1709, 0.1676, 0.0114], ["N", 0.3368, 0.5041, 0.0136], ["N", 0.5092, 0.836, 0.0136], ["N", 0.5003, 0.3419, 0.0127], ["N", 0.6708, 0.6696, 0.0138], ["N", 0.8383, 0.0083, 0.0136], ["N", 0.6647, 0.1689, 0.0143], ["N", 0.8387, 0.4988, 0.0137], ["N", 0.0035, 0.8377, 0.0141], ["N", 0.999, 0.3335, 0.0127], ["Ga", 0.1674, 0.6662, 0.0526], ["Ga", 0.3312, 0.9997, 0.0535], ["Ga", 0.1665, 0.1663, 0.0522], ["Ga", 0.3345, 0.5008, 0.0528], ["Ga", 0.5015, 0.8316, 0.0536], ["Ga", 0.499, 0.3355, 0.0528], ["Ga", 0.6665, 0.6665, 0.0531], ["Ga", 0.8341, 0.0008, 0.0529], ["Ga", 0.668, 0.1677, 0.0543], ["Ga", 0.8351, 0.5006, 0.0536], ["Ga", 0.0004, 0.8345, 0.0532], ["Ga", 0.9998, 0.3336, 0.0529], ["N", 0.0, 0.5, 0.0662], ["N", 0.1667, 0.8333, 0.0662], ["N", 0.0, 0.0, 0.0662], ["N", 0.1667, 0.3333, 0.0662], ["N", 0.3333, 0.6667, 0.0662], ["N", 0.3333, 0.1667, 0.0662], ["N", 0.5, 0.5, 0.0662], ["N", 0.6667, 0.8333, 0.0662], ["N", 0.5, 0.0, 0.0662], ["N", 0.6667, 0.3333, 0.0662], ["N", 0.8333, 0.6667, 0.0662], ["N", 0.8333, 0.1667, 0.0662], ["Ga", 0.0, 0.5, 0.1063], ["Ga", 0.1667, 0.8333, 0.1063], ["Ga", 0.0, 0.0, 0.1063], ["Ga", 0.1667, 0.3333, 0.1063], ["Ga", 0.3333, 0.6667, 0.1063], ["Ga", 0.3333, 0.1667, 0.1063], ["Ga", 0.5, 0.5, 0.1063], ["Ga", 0.6667, 0.8333, 0.1063], ["Ga", 0.5, 0.0, 0.1063], ["Ga", 0.6667, 0.3333, 0.1063], ["Ga", 0.8333, 0.6667, 0.1063], ["Ga", 0.8333, 0.1667, 0.1063], ["N", 0.1667, 0.6667, 0.1194], ["N", 0.3333, 1.0, 0.1194], ["N", 0.1667, 0.1667, 0.1194], ["N", 0.3333, 0.5, 0.1194], ["N", 0.5, 0.8333, 0.1194], ["N", 0.5, 0.3333, 0.1194], ["N", 0.6667, 0.6667, 0.1194], ["N", 0.8333, 1.0, 0.1194], ["N", 0.6667, 0.1667, 0.1194], ["N", 0.8333, 0.5, 0.1194], ["N", 0.0, 0.8333, 0.1194], ["N", 1.0, 0.3333, 0.1194], ["Ga", 0.1667, 0.6667, 0.1594], ["Ga", 0.3333, 1.0, 0.1594], ["Ga", 0.1667, 0.1667, 0.1594], ["Ga", 0.3333, 0.5, 0.1594], ["Ga", 0.5, 0.8333, 0.1594], ["Ga", 0.5, 0.3333, 0.1594], ["Ga", 0.6667, 0.6667, 0.1594], ["Ga", 0.8333, 1.0, 0.1594], ["Ga", 0.6667, 0.1667, 0.1594], ["Ga", 0.8333, 0.5, 0.1594], ["Ga", 0.0, 0.8333, 0.1594], ["Ga", 1.0, 0.3333, 0.1594], ["N", 0.0, 0.5, 0.1725], ["N", 0.1667, 0.8333, 0.1725], ["N", 0.0, 0.0, 0.1725], ["N", 0.1667, 0.3333, 0.1725], ["N", 0.3333, 0.6667, 0.1725], ["N", 0.3333, 0.1667, 0.1725], ["N", 0.5, 0.5, 0.1725], ["N", 0.6667, 0.8333, 0.1725], ["N", 0.5, 0.0, 0.1725], ["N", 0.6667, 0.3333, 0.1725], ["N", 0.8333, 0.6667, 0.1725], ["N", 0.8333, 0.1667, 0.1725], ["Ga", 0.0, 0.5, 0.2125], ["Ga", 0.1667, 0.8333, 0.2125], ["Ga", 0.0, 0.0, 0.2125], ["Ga", 0.1667, 0.3333, 0.2125], ["Ga", 0.3333, 0.6667, 0.2125], ["Ga", 0.3333, 0.1667, 0.2125], ["Ga", 0.5, 0.5, 0.2125], ["Ga", 0.6667, 0.8333, 0.2125], ["Ga", 0.5, 0.0, 0.2125], ["Ga", 0.6667, 0.3333, 0.2125], ["Ga", 0.8333, 0.6667, 0.2125], ["Ga", 0.8333, 0.1667, 0.2125], ["N", 0.1667, 0.6667, 0.2256], ["N", 0.3333, 1.0, 0.2256], ["N", 0.1667, 0.1667, 0.2256], ["N", 0.3333, 0.5, 0.2256], ["N", 0.5, 0.8333, 0.2256], ["N", 0.5, 0.3333, 0.2256], ["N", 0.6667, 0.6667, 0.2256], ["N", 0.8333, 1.0, 0.2256], ["N", 0.6667, 0.1667, 0.2256], ["N", 0.8333, 0.5, 0.2256], ["N", 0.0, 0.8333, 0.2256], ["N", 1.0, 0.3333, 0.2256], ["H", 0.3333, 1.0, 0.2465], ["H", 0.1667, 0.1667, 0.2465], ["H", 0.3333, 0.5, 0.2465], ["H", 0.5, 0.8333, 0.2465], ["H", 0.6667, 0.6667, 0.2465], ["H", 0.6667, 0.1667, 0.2465], ["H", 0.8333, 0.5, 0.2465], ["H", 0.0, 0.8333, 0.2465], ["H", 1.0, 0.3333, 0.2465], ["O", 0.5956, 0.0912, 0.7935], ["O", 0.8462, 0.8226, 0.9258], ["O", 0.723, 0.9391, 0.882], ["O", 0.7256, 0.845, 0.9637], ["B", 0.0421, 0.997, 0.6684], ["O", 0.6961, 0.2024, 0.6612], ["O", 0.26, 0.1401, 0.8772], ["B", 0.7845, 0.3379, 0.6693], ["O", 0.7937, 0.7197, 0.8451], ["O", 0.3715, 0.8957, 0.7884], ["O", 0.3299, 0.5279, 0.9247], ["O", 0.7935, 0.1774, 0.9634], ["B", 0.9677, 0.4253, 0.9334], ["O", 0.1894, 0.7286, 0.7064], ["O", 0.3628, 0.3854, 0.6929], ["B", 0.0202, 0.1671, 0.6135], ["B", 0.2837, 0.1006, 0.7125], ["O", 0.8565, 0.1643, 0.6837], ["Si", 0.1475, 0.1264, 0.9016], ["O", 0.2724, 0.4843, 0.6553], ["Si", 0.9313, 0.2058, 0.7687], ["B", 0.4507, 0.3249, 0.787], ["B", 0.2589, 0.0273, 0.8905], ["O", 0.1541, 0.0012, 0.6546], ["O", 0.3476, 0.3302, 0.7732], ["Si", 0.2461, 0.4312, 0.6867], ["Si", 0.7192, 0.2398, 0.9451], ["O", 0.8773, 0.2942, 0.7519], ["Si", 0.6376, 0.4208, 0.8261], ["Si", 0.5702, 0.8015, 0.8888], ["O", 0.6053, 0.3102, 0.6116], ["B", 0.685, 0.9245, 0.7547], ["Si", 0.1925, 0.3872, 0.9332], ["O", 0.7467, 0.3884, 0.6915], ["O", 0.6125, 0.4655, 0.8558], ["O", 0.5125, 0.5573, 0.9617], ["O", 0.5571, 0.1394, 0.9342], ["O", 0.1396, 0.7963, 0.9634], ["O", 0.4735, 0.4549, 0.6097], ["Si", 0.9978, 0.5705, 0.6413], ["B", 0.7479, 0.1144, 0.6662], ["Si", 0.9378, 0.8499, 0.8353], ["O", 0.8428, 0.5054, 0.7333], ["B", 0.4033, 0.3004, 0.6809], ["Si", 0.9451, 0.4641, 0.749], ["B", 0.2459, 0.8545, 0.7186], ["O", 0.1244, 0.3215, 0.8323], ["O", 0.0341, 0.1136, 0.6676], ["O", 0.8562, 0.6482, 0.9663], ["O", 0.439, 0.7608, 0.6492], ["B", 0.7317, 0.7473, 0.6253], ["O", 0.9617, 0.079, 0.7144], ["B", 0.9848, 0.1695, 0.6892], ["Si", 0.2917, 0.6233, 0.6402], ["O", 0.8298, 0.3568, 0.9249], ["B", 0.1291, 0.7707, 0.8438], ["O", 0.2771, 0.5699, 0.7045], ["O", 0.8149, 0.7309, 0.6079], ["O", 0.9531, 0.8836, 0.7493], ["O", 0.7605, 0.6324, 0.8953], ["O", 0.1995, 0.2531, 0.9225], ["O", 0.0685, 0.6775, 0.8231], ["O", 0.5543, 0.7596, 0.9206], ["O", 0.0422, 0.0425, 0.6109], ["B", 0.3448, 0.8624, 0.8742], ["Si", 0.945, 0.5323, 0.812], ["O", 0.1504, 0.0707, 0.7817], ["O", 0.6843, 0.9812, 0.6558], ["O", 0.2934, 0.6101, 0.6078], ["O", 0.4661, 0.326, 0.6559], ["O", 0.9766, 0.5524, 0.6089], ["Si", 0.0493, 0.9056, 0.7764], ["O", 0.9085, 0.2035, 0.801], ["B", 0.8569, 0.7178, 0.914], ["O", 0.4507, 0.8361, 0.8794], ["O", 0.9458, 0.4138, 0.8313], ["O", 0.1643, 0.3715, 0.9653], ["Si", 0.4766, 0.3241, 0.6233], ["O", 0.8866, 0.1368, 0.6106], ["B", 0.8501, 0.881, 0.9513], ["O", 0.7938, 0.5185, 0.8147], ["O", 0.2912, 0.418, 0.8721], ["O", 0.0737, 0.8546, 0.8503], ["Si", 0.4561, 0.6437, 0.9434], ["Si", 0.5709, 0.8846, 0.6334], ["B", 0.5123, 0.962, 0.783], ["O", 0.3431, 0.9736, 0.8857], ["O", 0.9636, 0.6876, 0.9192], ["O", 0.5319, 0.9654, 0.6112], ["O", 0.8275, 0.0355, 0.7607], ["O", 0.9402, 0.6697, 0.6529], ["O", 0.7039, 0.8528, 0.7339], ["Si", 0.1781, 0.0253, 0.6226], ["Si", 0.8767, 0.9539, 0.7335], ["O", 0.3285, 0.8773, 0.7417], ["Si", 0.8505, 0.7169, 0.6707], ["O", 0.3838, 0.1633, 0.9626], ["O", 0.5674, 0.6757, 0.8709], ["O", 0.2419, 0.776, 0.8562], ["O", 0.1645, 0.9925, 0.9122], ["B", 0.2791, 0.8676, 0.7674], ["O", 0.0581, 0.3971, 0.921], ["O", 0.9274, 0.9849, 0.8439], ["O", 0.1603, 0.6406, 0.6497], ["O", 0.9772, 0.9754, 0.9622], ["O", 0.0024, 0.5231, 0.9557], ["O", 0.3266, 0.1701, 0.6123], ["O", 0.5301, 0.4301, 0.8046], ["O", 0.9072, 0.4197, 0.6561], ["O", 0.3826, 0.1809, 0.6939], ["O", 0.9471, 0.8763, 0.6816], ["O", 0.6415, 0.3108, 0.9649], ["B", 0.5562, 0.1867, 0.8009], ["O", 0.2357, 0.1563, 0.7316], ["O", 0.8733, 0.1771, 0.8557], ["O", 0.792, 0.6212, 0.6981], ["O", 0.1365, 0.291, 0.6108], ["O", 0.9937, 0.0921, 0.8922], ["O", 0.6072, 0.2597, 0.8246], ["O", 0.0934, 0.3104, 0.6951], ["O", 0.6508, 0.8081, 0.6148], ["B", 0.7956, 0.5053, 0.707], ["O", 0.1434, 0.8336, 0.772], ["Si", 0.2068, 0.2022, 0.7607], ["O", 0.0879, 0.2473, 0.7606], ["O", 0.7261, 0.7188, 0.6526], ["B", 0.1884, 0.6085, 0.715], ["B", 0.5082, 0.199, 0.9532], ["Si", 0.679, 0.6235, 0.8677], ["O", 0.1732, 0.8946, 0.6084], ["Si", 0.874, 0.0425, 0.8691], ["O", 0.4737, 0.2126, 0.7835], ["O", 0.9729, 0.5181, 0.7803], ["O", 0.0942, 0.5281, 0.7346], ["O", 0.3929, 0.715, 0.9638], ["B", 0.2126, 0.3732, 0.8526], ["O", 0.9479, 0.8423, 0.8024], ["Si", 0.9578, 0.276, 0.8304], ["O", 0.5689, 0.8971, 0.7678], ["O", 0.2244, 0.9585, 0.7102], ["Si", 0.9961, 0.6768, 0.9509]]}, "definitions": "The barrier for holes is the channel's valence edge less the insulator's, and that for electrons is the insulator's conduction edge less the channel's. By our own rule, the glass's valence edge passes over one filled level for every 20 anions, which in oxides usually puts it 0.2 to 0.7 eV under the highest, and with nitrogen can put it further. Its conduction edge passes over up to as many empty levels that are spread over fewer than ten atoms.", "run_times": ["r²SCAN and HSE06 on the channel's crystal (4 atoms): 11 s on 16 vCPUs (Intel Xeon).", "melt, quench and vibrations of the glass with PET-MAD, 6 runs (121 atoms): 1,122 to 1,188 s each on 4 vCPUs (Intel Xeon).", "r²SCAN relaxation of the glass in the DFT code, 6 runs (121 atoms): 136 to 361 s each on 16 vCPUs (AMD EPYC, Intel Xeon).", "levels of the glass in the DFT code, once with HSE06 and twice with dielectric-dependent PBE0, 6 runs (121 atoms): 180 to 384 s each on 16 vCPUs (AMD EPYC, Intel Xeon).", "melt and quench of the insulator on the channel with PET-MAD, 10 runs (309 atoms): 1,429 to 2,361 s each on 16 vCPUs (AMD EPYC).", "r²SCAN relaxation of the stack in the DFT code, 10 runs (399 atoms): 293 to 725 s each on 16 vCPUs (AMD EPYC, Intel Xeon)."]}